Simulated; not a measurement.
{"formula": "Ba2ZnSi2O7", "space_group": "C2/c", "property": "point defect", "of": {"defect": "O vacancy", "site": ["O", "8f", 0.199, 0.1573, 0.7649]}, "method": {"name": "r²SCAN supercell at one k-point, searched from several starting structures in PBEsol, corrected for its size, and set against HSE06's band edges", "program": "VASP 6.6.1, with our DFT code for the band edges and the permittivity, and pydefect 0.10.1 for the correction", "known_error": "Seven anion vacancies' levels were 0.6 eV from measured ones on average; formation energies were 0.5 eV off for Schottky and Frenkel pairs, nearly all in halides, and a like calculation of neutral oxygen vacancies was 0.8 eV off."}, "notes": ["The remaining notes are on the crystal's structure and ground state.", "The gap in r²SCAN is typically 20 to 30% too narrow, by our tests."], "caution": "Some of these results are doubtful; see the notes after them.", "values": {"host_band_gap_eV": 5.92, "stable_charges": [2, 0], "further_charges_may_be_stable": true, "transition_levels": [{"charges": "+2/0", "above_valence_band_eV": 2.7, "below_conduction_band_eV": 3.22}], "formation_energy_with_fermi_level_at_valence_band_top_eV": {"+2": -3.56, "+1": -0.57, "0": 1.83}, "formation_energy_with_fermi_level_in_mid_gap_eV": 1.83, "growth_for_these_energies": {"favours_the_defect": "most", "chemical_potentials_from_elements_at_0_K_eV": {"O": -3.56}, "in_equilibrium_with": ["elemental Zn", "solid BaSiO₃ from the Materials Project"]}, "opposite_growth": {"chemical_potentials_from_elements_at_0_K_eV": {"O": -1.1}, "in_equilibrium_with": ["O₂ gas at 1000 K and 1 bar"], "adds_to_formation_energy_eV": 2.46}}, "structure": {"cell": {"a": 8.44, "b": 10.74, "c": 8.448, "beta": 111.07}, "sites": [["Ba", "8f", 0.2263, 0.0424, 0.4738], ["Zn", "4e", 0, 0.7416, 0.25], ["Si", "8f", 0.1141, 0.2816, 0.1371], ["O", "4e", 0, 0.3333, 0.25], ["O", "8f", 0.0286, 0.3525, 0.9555], ["O", "8f", 0.1093, 0.1323, 0.1322], ["O", "8f", 0.199, 0.1573, 0.7649]], "relaxed_in": "r²SCAN", "starting_structure": "a measured one from the Crystallography Open Database"}, "ground_state": {"method": "r²SCAN", "program": "our DFT code", "energy_above_hull_meV_per_atom": 0, "magnetic_order": "none"}, "notes_on_the_results": {"notes": ["Charges from +2 to 0 were calculated, in a supercell of 72 atoms whose images lie 9.6 Å apart. There, at one mean-value k-point, away from Γ, VASP relaxed about 16 defect structures with PBEsol, and then, with r²SCAN, the best at each charge that the defect held. A relaxation stops, often at its first step in the second functional, once it is predicted to gain under 4 meV more in the first or 8 meV in the second, and that gain is counted. One that runs out of steps may have up to 50 meV left. The size correction (after Kumagai and Oba) uses a static permittivity of 7.6 to 9.8 by axis. Of three sites it is on the one that is lowest at a charge of +2, by 0.33 and 0.88 eV in PBEsol. Its other charges were started only there, and on another site its levels may differ. Of the four sites that O has, only three were calculated.", "Aligned by the mean electrostatic potential, HSE06's valence-band top lies 0.87 eV below r²SCAN's, and its conduction-band bottom 0.30 eV above r²SCAN's, whose gap is 4.74 eV with the supercell's settings. Unless it is said below, a deep level stays put while those edges move, so its depth changes by that edge's shift.", "The level (+2/0) takes more than one electron at once (negative U), and there the charge +1 lies 0.30 eV higher.", "At a charge of +2, one O atom nearby moves 2.6 Å, into the empty site (so that the vacancy is then on that atom's site), and then has 1 Si at 1.58 Å and 1 Zn at 2.00 Å, while one other O atom moves 1.8 Å towards the site. At a charge of 0, its nearest Si (at first 1.63 Å away) moves about 0.1 Å inwards, and its nearest Zn (at first 1.97 Å away) moves about 0.35 Å inwards.", "At a charge of +1 the defect can capture a hole from the valence-band top, which frees 2.99 eV. Its luminescence isn't settled, since the defect has no clear centre, which the size correction needs for a change of charge with the atoms held, so these numbers are only for information. The atoms then move, and give 2.52 eV to phonons, so the emission peaks at 0.48 eV. Of that relaxation, 0.11 eV is the correction for the cell's size, mostly for the ions' polarisation beyond it. The motion and its forces are only those within the cell. By the forces that set off that motion, the phonons' mean energy is 34 meV, and so the Huang–Rhys factor is 73. That makes the band 0.69 eV wide at half its height in the cold, and 0.91 eV at 300 K. The two states' parabolas cross 0.02 eV up, which is the classical barrier to capture without light. Any error in HSE06's gap passes into these energies. This capture is at the level (+2/+1), 2.99 eV above the valence-band top and 2.92 eV below the conduction-band bottom. That isn't among the levels above, since the state at a charge of +1 misses being stable by 0.30 eV where it comes nearest. In that state, with one unpaired electron and 76% of the atoms' spin on one Si and two O, one O atom nearby moves 3.0 Å, to lie between two empty sites, and then has 1 Si at 1.61 Å, while one other O atom moves 2.7 Å towards the site. The atoms' path between the two charges isn't known, so the phonons' energy, the Huang–Rhys factor and the barrier can't be trusted. By these energies so much of what the capture frees goes to phonons that it would hardly give light, so its peak and width are only for information. In our tests in GaN, this method's emission peaks were 0.15 to 0.9 eV too low.", "No run was made at a negative charge, since the search stops where PBEsol shows no level of the defect's own for more electrons, so such a state isn't ruled out.", "Where this defect's charge is +2 or +1, an atom has left its site, or a carrier lies some way off, so the defect has no clear centre. The size correction's point charge is then put at whichever of several places, among the defect's parts, makes the correction largest. One point charge describes so extended a defect only roughly, so those energies and their levels are less sure.", "O₂ is taken as no richer than at 1000 K and 1 bar, and all else is at 0 K. With the Fermi level less than 1.78 eV above the valence-band top its energy is below zero, so it would form until it had pushed the Fermi level back.", "At a charge of +2 the vacancy has moved from the site that is named to a neighbouring one, which may be of another kind. Only the nearest neighbours are listed, so longer bonds may be left out. HSE06 often makes so wide a gap too narrow, by a few tenths of an eV or, in the widest, by over 2 eV, so levels may lie further from one edge or both than is given, and one just inside the true gap may be missed. The edges' error also passes into the formation energies of charged states, and of those with a shallow or localised carrier.", "At +2 the search also started with the cation that has lost its O bonded to another anion nearby. The sites were compared without such starts, which only the reported one had. Where that left a charge with several likely forms, r²SCAN relaxed each, and chose among them. A lower form that none of the starts leads to isn't ruled out."]}, "run_times": {"this_property": ["Our DFT code, r²SCAN single point (24 atoms, 30 k-points): 13 s on 4 vCPUs (AMD EPYC).", "Our DFT code, HSE06 single point with band energies (24 atoms, 18 k-points, bands at 1 k-point): 77 s on 16 vCPUs (AMD EPYC).", "Our DFT code, r²SCAN single point with band energies (24 atoms, 63 k-points, bands at 4 k-points): 9 s on 16 vCPUs (AMD EPYC).", "Our DFT code, r²SCAN DFPT Γ-point phonons, permittivity and Born charges with their ground state (24 atoms, 30 k-points, further k-points of its own for the field's response): 55 s on 16 vCPUs (Intel Xeon).", "pydefect, finite-size charge corrections, 18 runs: 2 to 5 s each on 4 vCPUs (AMD EPYC), summing to 56 s.", "Its runs, timed or not, include those on the perfect crystal, and any on an element, but not those behind its hull of competing phases."]}}